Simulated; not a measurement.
{"property": "XPS core-level shifts at a defect", "host": "β-Si₃N₄", "formula": "Si3N4", "space_group": "P6_3/m", "defect": "As on a site of Si", "symbol": "As_Si(-3)", "charge": -3, "series": ["Core-level shifts of As in β-Si₃N₄", "Core-level shifts of the host's atoms around a guest on a site of Si in β-Si₃N₄"], "method": "Every value is calculated by DFT, and not measured, in the plane-wave PAW program VASP 6.6.1. The cell has 168 sites, on a lattice from r²SCAN in our DFT code, with one mean-value k-point, a cutoff of 410 eV and the PAW files As_GW, N and Si_GW. The start is the lowest state of this charge in an earlier search of many sites, shapes and spins, in r²SCAN and HSE06. Its relaxation is in the meta-GGA r²SCAN, as a closed shell. That state's bonds, charges and core levels are used to choose at most three atoms, within 5.5 Å of the defect. On that structure, r²SCAN, the screened hybrid HSE06 and the GGA PBEsol give each one's binding energy as the difference of two total energies (ΔSCF), without and with a whole core hole. Its electron leaves the cell, the valence electrons relax, and the atoms and the other core electrons are held. The hole has no spin, and there is no spin–orbit coupling. Such an energy holds a constant of the PAW file, so only its shift is given, from a reference in the same supercell. Our own code aligns each cell with the perfect one by its far atoms' core levels, and takes out the potential of a charged defect's images, as Kumagai and Oba's point charges (Phys. Rev. B 89, 195205) in the crystal's calculated static permittivity. Bader charges are from critic2, with the smooth valence density summed in the whole density's basins, so they can differ from all-electron ones. The warm-ups start from neutral atoms' density, which in a charged cell draws a harmless warning from VASP's mixer (BRMIX).", "definitions": "A positive shift is to a higher binding energy. It's that between two peaks of one sample, with one Fermi level, in the limit of few defects. A defect that moves the Fermi level also moves all the peaks together, which isn't counted. A charged defect's own potential is counted, with no screening by free carriers or by a nearby defect of the other sign. The initial-state part is from the Kohn–Sham core level in the ground state, and the screening part is the rest, which is negative where the electrons screen the hole better than at the reference. The final state is the one that an SCF with a closed shell reached, and there are no satellites, widths or intensities. Few atoms lie beside a dilute defect, so a shift doesn't show that its peak could be seen. A small v is a vacancy.", "lab_check": "This method missed its lab check, whose mark was a mean miss of 25%. On 36 shifts of a host's atom with one or two known bonds changed, r²SCAN's mean miss was 0.63 eV, or 56% of the measured shifts' mean size (59% in HSE06 and 52% in PBEsol). Of the 34 that were measured at 0.3 eV or more, it gave 33 the right sign and 1 almost no shift, but it gave the smaller shift of Si–H in silicon the wrong sign. All are lines of O, C, Si, Ge or As, so no metal's line was checked, and none was measured at a lone defect in a bulk crystal. They are of the same bond at a surface, at an interface or in a film, where its strain, screening and charge differ. Our shift was too large in 13 of the 14 where our defect was charged (mostly O–H), and too small in 15 of the 22 where it was neutral. On 6 shifts between two forms of a guest, mostly in heavily doped or implanted samples, r²SCAN's mean miss was 2.55 eV (89%), with every sign right. Most of that miss is from two shifts in SiO₂ between forms of opposite charge, which it made about 2.5 times too large.", "known_error": "In our tests in r²SCAN, a cell about twice as large moved 35 shifts at 16 charged defects by a mean 0.02 eV (1.5% of their mean size) and at most 0.08, and 12 shifts at 6 neutral ones by a mean 0.04 eV (6%) and at most 0.15, at a deep defect in silicon. A cutoff of 600 eV with harder PAW files for the light elements moved 20 shifts by a mean 0.01 eV (0.7%). Like atoms' core levels in the perfect cells differ by up to 0.04 eV, and mostly by under 0.01, so a shift of under 0.1 eV means little. Searching 47 defects again, with three times the random moves, found a state that was over 0.1 eV lower at 5 of their 154 stable charges (3%), all in oxides.", "notes": ["This PAW file for As freezes the shallow 3d shell that holds the hole, which can put its shifts off, above all beside O or F. ", "In our tests on a few gas molecules, the frozen core of this PAW file for Si made Si 2p shifts about 10% larger than all-electron ΔSCF's in PySCF with bonds to F or Cl, and about 20% with bonds to O."], "lines": [{"line": "As 3d", "atom": "As1", "which": "the defect's own As", "neighbours_in_r²SCAN": "2 N at 1.94 to 1.95 Å and 1 Si at 2.39 Å", "Bader_charge_in_r²SCAN_e": 0.36, "against": "the line of As_Si(+1) in the same crystal", "shift_eV": {"r²SCAN": -6.04, "HSE06": -6.04, "PBEsol": -5.66}, "agreement_between_methods": "The three methods agree on the sign. They span 0.38 eV, or 6% of their mean size.", "parts_in_r²SCAN_eV": {"initial_state": -6.19, "screening": 0.15}, "alignment_and_images_included_in_r²SCAN_eV": -1.69, "reference_sites_in_r²SCAN": [{"neighbours": "4 N at 1.78 Å", "Bader_charge_e": 2.31}]}, {"line": "N 1s", "atom": "N2", "which": "the N whose bonds the defect changes most, or one of several such, which is on or near a site of its own, 1.8 Å from the nearest part of the defect", "neighbours_in_r²SCAN": "2 Si at 1.70 to 1.71 Å and 1 As at 1.95 Å", "Bader_charge_in_r²SCAN_e": -2.04, "against": "the line of N on the same kind of site in the perfect crystal", "shift_eV": {"r²SCAN": -2.24, "HSE06": -2.25, "PBEsol": -2.16}, "shift_from_the_mean_line_of_all_its_sites_eV": {"r²SCAN": -2.14, "HSE06": -2.15, "PBEsol": -2.06}, "agreement_between_methods": "The three methods agree on the sign. They span 0.09 eV, or 4% of their mean size.", "parts_in_r²SCAN_eV": {"initial_state": -1.8, "screening": -0.44}, "alignment_and_images_included_in_r²SCAN_eV": -1.24, "reference_sites_in_r²SCAN": [{"is_this_atom's": true, "share": 0.75, "neighbours": "3 Si at 1.73 to 1.74 Å", "Bader_charge_e": -2.31, "shift_from_the_mean_eV": 0.1}, {"share": 0.25, "neighbours": "3 Si at 1.73 Å", "Bader_charge_e": -2.31, "shift_from_the_mean_eV": -0.3}]}, {"line": "Si 2p", "atom": "Si6", "which": "the Si whose bonds the defect changes most, or one of several such, which is on or near a site of its own, 2.4 Å from the nearest part of the defect", "neighbours_in_r²SCAN": "4 N at 1.71 to 1.79 Å and 1 As at 2.39 Å", "Bader_charge_in_r²SCAN_e": 3.02, "against": "the line of Si in the perfect crystal", "shift_eV": {"r²SCAN": -2.15, "HSE06": -2.13, "PBEsol": -2.1}, "agreement_between_methods": "The three methods agree on the sign. They span 0.05 eV, or 2% of their mean size.", "parts_in_r²SCAN_eV": {"initial_state": -1.83, "screening": -0.32}, "alignment_and_images_included_in_r²SCAN_eV": -1.21, "reference_sites_in_r²SCAN": [{"neighbours": "4 N at 1.73 to 1.74 Å", "Bader_charge_e": 3.08}]}], "structure_in_r²SCAN": {"shape": "One As lies between the sites, with 2 N at 1.94 to 1.95 Å and 1 Si at 2.39 Å. A 4-fold site of Si is empty, 1.91 Å from the As.", "largest_force_eV_per_Å": 0.03, "triplet_above_the_closed_shell_at_this_structure_and_k_point_eV": 2.14, "nearest_and_most_shifted_atoms": {"columns": "atom, x, y and z (Å from the defect's middle), Bader charge (e), and initial-state shift (eV; As 3d, N 1s and Si 2p) from its own site in the perfect crystal, or for one of the defect's own atoms from its reference", "rows": ["As1 -0.868 0.329 -0.231 +0.36 -6.19", "N2 0.734 0.722 -1.280 -2.04 -1.80", "N3 2.343 -1.445 0.211 -2.20 -3.84", "N4 -0.575 -1.522 0.252 -2.04 -1.98", "N5 1.062 0.772 1.858 -2.20 -3.78", "Si6 -1.376 -1.786 -1.230 +3.02 -1.83", "N7 -0.087 2.963 0.234 -2.31 -1.41", "Si8 0.703 2.419 -1.226 +3.08 -1.50", "Si9 0.899 -0.283 3.078 +3.08 -2.23", "Si10 0.843 -0.315 -2.632 +3.08 -1.48", "Si11 3.780 -0.712 0.232 +3.07 -2.27", "Si12 2.054 -3.031 0.228 +3.07 -2.27", "N13 -3.095 -1.346 -1.246 -2.32 -1.47", "Si14 -1.332 -1.880 1.700 +3.08 -1.68", "N15 -0.503 -1.418 -2.721 -2.32 -1.50", "Si16 0.710 2.351 1.710 +3.07 -2.20"]}, "references": {"As_Si(+1)": "One As lies on a 4-fold site of Si, with 4 N at 1.78 Å."}, "primitive_cell_Å": ["0.0000 0.0000 -2.9061", "3.8027 -6.5865 0.0000", "-7.6055 0.0000 0.0000"], "supercell_matrix": [[0, 2, 1], [0, 1, -1], [-4, -1, 0]], "nearest_image_Å": 13.2}, "run_times": ["r²SCAN relaxation in VASP, with core levels and a triplet's single point, 2 runs (168 atoms): 650 to 653 s each on 16 vCPUs (AMD EPYC, Intel Xeon).", "r²SCAN relaxation of the perfect cell in VASP, with core levels and Bader charges (168 atoms): 447 s on 16 vCPUs (AMD EPYC).", "r²SCAN single point in VASP, and its Bader charges in critic2, 3 runs (168 atoms): 202 to 265 s each on 16 vCPUs (AMD EPYC).", "r²SCAN single points without a core hole and with each, in VASP, from a semilocal warm-up, 4 runs (168 atoms): 372 to 910 s each on 16 vCPUs (AMD EPYC).", "HSE06 single point without a core hole, in VASP, from a semilocal warm-up, 3 runs (168 atoms): 684 to 1,094 s each on 16 vCPUs (AMD EPYC, Intel Xeon).", "HSE06 single point with a core hole, in VASP, from a semilocal warm-up, 7 runs (168 atoms): 512 to 1,017 s each on 16 vCPUs (AMD EPYC, Intel Xeon).", "PBEsol single points without a core hole and with each, in VASP, from a semilocal warm-up, 4 runs (168 atoms): 148 to 757 s each on 16 vCPUs (AMD EPYC, Intel Xeon).", "PBEsol single point without a core hole, in VASP, from a semilocal warm-up (168 atoms): 168 s on 16 vCPUs (AMD EPYC)."]}